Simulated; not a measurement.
{"formula": "TlAs4O6Br", "space_group": "P6/mmm", "property": "band gap", "method": {"name": "HSE06, without phonons or spin–orbit coupling, but for the values that name the coupling", "program": "dft", "known_error": "In our tests on crystals other than halides to which it gave 4 to 6 eV, HSE06 missed 14 measured band gaps by 0.4 eV on average, nearly always too narrow, and 28 edges of absorption by as much, either way."}, "notes": ["The change that spin–orbit coupling makes to the gap is from HSE06 made self-consistent with it.", "In our tests on five halides of Tl or Pb, HSE06's gap with the coupling was 0.4 to 1.0 eV narrower than the measured one."], "structure": {"cell": {"a": 5.266, "c": 8.946}, "sites": [["Tl", "1a", 0, 0, 0], ["As", "4h", "1/3", "2/3", 0.2944], ["O", "6i", 0.5, 0, 0.1857], ["Br", "1b", 0, 0, 0.5]], "relaxed_in": "r²SCAN+rVV10", "starting_structure": "a calculated one, made by putting other elements into a structure from the Materials Project or the Crystallography Open Database and relaxing it with the learned potential PET-OMat"}, "values": {"band_gap_eV": 4.35, "gap_type": "indirect", "valence_top_at": "L", "conduction_bottom_at": "K", "least_direct_gap_eV": 4.69, "least_direct_gap_at": "Γ", "band_gap_with_spin_orbit_eV": 4.33, "least_direct_gap_with_spin_orbit_eV": 4.64}, "ground_state": {"method": "r²SCAN+rVV10", "program": "dft", "energy_above_hull_meV_per_atom": 0, "band_gap_eV": 3.69, "band_gap_with_spin_orbit_eV": 3.63, "magnetic_order": "none"}, "run_times": {"this_property": ["HSE06 single point with band energies, 2 runs (12 atoms): 5 s (32 k-points, bands at 1 k-point) and 15 s (48 k-points, bands at 6 k-points) on 16 vCPUs (AMD EPYC).", "HSE06+SOC single point with band energies (12 atoms, 32 k-points, bands at 1 k-point): 37 s on 16 vCPUs (AMD EPYC).", "Together these used 15 vCPU-minutes."]}}